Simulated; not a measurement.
{"subject": "Segregation of P to the coincidence interface of Mo(110) with N-terminated WC-type TaN(0001)", "series": ["Guests at the coincidence interface of Mo(110) with N-terminated WC-type TaN(0001), in which the guest changes", "P at the interfaces of Mo (bcc), in which the other material or the faces that meet changes"], "method": "Plane-wave PAW r²SCAN, at a cutoff of 510 eV, with no spin–orbit coupling, zero-point energy or entropy. The periodic cell has 187 sites and one guest for every 1.05 nm² of the interface, 7.7 Å from its images. Its size is fixed, and its second interface, whose atoms are held, is 12.6 Å away across the Mo. The learned potential PET-MAD proposed forms at the interface from 106 starts. r²SCAN relaxed 7 of those forms, mostly the likeliest to be lowest. The perfect crystal, in a cell of 128 sites, was searched likewise. The starts had the guest both on sites and in holes, and an atom that it replaces goes to the perfect crystal. A guest beside a vacancy wasn't tried, and a large one may lie lower there. Nor was it tried on the sites of the TaN or inside that, where it may lie lower. Relaxations ran to 0.015 eV/Å, looser than the program's default, on 3 k-points with a Gaussian smearing of 0.25 eV. Each energy is a single point on 24 k-points, at a smearing of 0.15 eV, with a search for lower electronic states, extrapolated to no smearing. In those the program solves a few k-points and interpolates to the rest, which isn't its default, and the search's trials take a coarser mesh. The other cells' meshes are about as dense. The other methods are such single points on r²SCAN's lowest structures, scaled to their own volume of Mo: PBEsol (480 eV, lengths × 0.9932) and RPBE (480 eV, lengths × 1.008). Neighbours are an element's atoms up to 1.25 times as far as its nearest. A segregation energy is a form's energy less that of the guest's lowest form in the perfect crystal, so a negative one means that the interface binds it. Whether the guest would dissolve or precipitate isn't tested.", "known_errors": "In our tests on 6 cases at interfaces, twice the area moved the lowest segregation energy by 0.04 eV on average (8% of the mean size, and at most 0.11 eV), and the change in the work of separation by 0.07 eV on average (8% of the mean size, and at most 0.18 eV). Harder searches on other potentials found a form over 0.05 eV lower, in the bulk or at the interface, in none of 20 random cases, and on the faces in 4 of 20. None of those tests had a compound wire or SiO2. ", "lab_check": "Too few measurements could be compared to pass or fail our segregation energies at interfaces. Against the only one, a loosely measured enthalpy at Al's interface with Al₂O₃, r²SCAN bound the guest too weakly, by 57% of the measured size.", "clean_interface": {"method": "r²SCAN", "surface_cells_of_wire_and_partner": [15, 14], "angle_between_their_shortest_lattice_vectors_deg": 0.4, "wire_strain_percent": 0, "partner_principal_strains_percent": [1.4, -0.7], "wire_thickness_A": 12.6, "partner_thickness_A": 10.1, "wire_atoms_in_a_full_layer": 15, "wire_atoms_added_at_the_interface": -1, "wires_outer_layers": [{"atoms": 14, "spacing_from_the_partners_first_layer_A": 1.42}], "pairs_across_the_interface": {"Mo-N": {"shortest_A": 2.14, "within_2.7_A": {"pairs_per_nm2": 39.9, "mean_A": 2.22}}, "Mo-Ta": {"shortest_A": 2.81, "within_3.89_A": {"pairs_per_nm2": 13.3, "mean_A": 2.83}}}, "work_of_separation_J_m2": 5.68, "parted_face": "The faces keep the interface's own arrangement or number of atoms, so they aren't both perfect.", "work_of_adhesion_against_a_perfect_face_J_m2": 5.22, "work_of_parting_one_layer_within_the_wire_J_m2": 5.94, "found_by": "learned potentials' searches over translations and the number of the wire's atoms, with the lowest forms relaxed in r²SCAN. The orientation and termination were chosen, and the interface was kept sharp."}, "in_the_perfect_crystal": [{"form": "in place of Mo", "r²SCAN": {"site_without_the_guest": {"neighbours": "14 Mo at a mean 2.91 Å", "Voronoi_volume_A3": 15.6}, "guest_to_neighbours_A": {"Mo": [2.72, 2.72, 2.72, 2.72, 2.72, 2.72, 2.72, 2.72, 3.14, 3.14, 3.14, 3.14, 3.14, 3.14]}, "guest_Voronoi_volume_A3": 15.5, "largest_move_of_the_host_A": 0.01, "guest_Bader_charge_e": -1.03}}], "at_the_interface": [{"form": "in place of Mo, 3.1 Å from the plane", "such_places_per_nm2": 0.95, "r²SCAN": {"site_without_the_guest": {"neighbours": "13 Mo at a mean 2.90 Å", "Voronoi_volume_A3": 15.9}, "guest_to_neighbours_A": {"Mo": [2.57, 2.59, 2.59, 2.61, 2.67, 2.69, 2.78, 3.03, 3.07, 3.09, 3.18, 3.21]}, "guest_Voronoi_volume_A3": 15.3, "largest_move_of_the_host_A": 0.12, "guest_Bader_charge_e": -1.06, "segregation_energy_eV": -0.58}}, {"form": "in place of Mo, 3.0 Å from the plane", "such_places_per_nm2": 0.95, "r²SCAN": {"site_without_the_guest": {"neighbours": "13 Mo at a mean 2.91 Å", "Voronoi_volume_A3": 16.1}, "guest_to_neighbours_A": {"Mo": [2.59, 2.59, 2.61, 2.63, 2.67, 2.7, 2.75, 3.01, 3.03, 3.07, 3.24, 3.24]}, "guest_Voronoi_volume_A3": 15.4, "largest_move_of_the_host_A": 0.15, "guest_Bader_charge_e": -1.05, "segregation_energy_eV": -0.54}}, {"form": "in place of Mo, 3.0 Å from the plane", "such_places_per_nm2": 0.95, "r²SCAN": {"site_without_the_guest": {"neighbours": "13 Mo at a mean 2.90 Å", "Voronoi_volume_A3": 15.9}, "guest_to_neighbours_A": {"Mo": [2.56, 2.56, 2.6, 2.6, 2.66, 2.68, 2.82, 2.99, 3.11, 3.11, 3.14, 3.17]}, "guest_Voronoi_volume_A3": 15.2, "largest_move_of_the_host_A": 0.24, "guest_Bader_charge_e": -1.06, "segregation_energy_eV": -0.51}}, {"form": "in place of Mo, 3.0 Å from the plane (the roomiest site)", "such_places_per_nm2": 0.95, "r²SCAN": {"site_without_the_guest": {"neighbours": "13 Mo at a mean 2.92 Å", "Voronoi_volume_A3": 16.3}, "guest_to_neighbours_A": {"Mo": [2.61, 2.62, 2.63, 2.67, 2.67, 2.7, 2.72, 2.91, 3.03, 3.12, 3.24]}, "guest_Voronoi_volume_A3": 15.5, "largest_move_of_the_host_A": 0.2, "guest_Bader_charge_e": -1.05, "segregation_energy_eV": -0.41}}, {"form": "in place of Mo, 3.0 Å from the plane", "such_places_per_nm2": 0.95, "r²SCAN": {"site_without_the_guest": {"neighbours": "13 Mo at a mean 2.90 Å", "Voronoi_volume_A3": 15.9}, "guest_to_neighbours_A": {"Mo": [2.54, 2.55, 2.61, 2.64, 2.66, 2.67, 2.82, 2.96, 3.05, 3.12, 3.14]}, "guest_Voronoi_volume_A3": 15.1, "largest_move_of_the_host_A": 0.32, "guest_Bader_charge_e": -1.05, "segregation_energy_eV": -0.34}}, {"form": "interstitial, 1.5 Å from the plane", "such_places_per_nm2": 0.95, "r²SCAN": {"nearest_site_of_the_clean_cell_A": 1.32, "guest_to_neighbours_A": {"Mo": [2.31, 2.35, 2.4, 2.4, 2.53, 2.58, 2.64, 2.83], "N": [2.59, 2.91]}, "guest_Voronoi_volume_A3": 12.2, "largest_move_of_the_host_A": 1.29, "guest_Bader_charge_e": -0.96, "segregation_energy_eV": 0.24}}, {"form": "in place of Mo, 1.3 Å from the plane (the tightest site)", "such_places_per_nm2": 0.95, "r²SCAN": {"site_without_the_guest": {"neighbours": "3 N at a mean 2.22 Å, 10 Mo at a mean 2.95 Å and 1 Ta at a mean 2.83 Å", "Voronoi_volume_A3": 13.5}, "guest_off_that_site_A": 0.91, "guest_to_neighbours_A": {"Mo": [2.31, 2.32, 2.4, 2.44, 2.57], "N": [2.63, 2.67, 3.19]}, "guest_Voronoi_volume_A3": 14.1, "largest_move_of_the_host_A": 0.15, "guest_Bader_charge_e": -0.77, "segregation_energy_eV": 1.17}}], "lowest_form": {"segregation_energy_eV": {"r²SCAN": -0.58, "PBEsol": -0.53, "RPBE": -0.55}, "agreement": "The methods agree on the sign. In r²SCAN, PBEsol and RPBE the interface binds the guest. They span 0.05 eV, or 9% of the largest."}, "cohesion": {"method": "The cell is parted between its two materials by 13 Å of vacuum, with a dipole correction, and relaxed. The change in the work of separation is the guest's energy on the faces less that in its lowest form at the interface (Rice and Wang's measure), so a positive one strengthens it and a negative one embrittles it. This is ideal brittle parting, with no plasticity, and it matters only as far as the guest gathers there. r²SCAN relaxed 9 of the potential's forms on the faces. Some places that would also draw an added Mo atom out of the perfect crystal aren't counted for an added guest. The two materials stay joined at the cell's second interface.", "lab_check": "This sort missed its lab check, of the sign of a guest's effect on adhesion. With the guest in the lowest form that counted on either face, r²SCAN (in some cases r²SCAN+rVV10) had the right sign in 12 of 13 cases where it lowers a measured adhesion, and in 6 of 11 where it raises one (3 of 11 before we found values on oxides' faces unsound, and stopped counting them). With the guest kept on the wire's face those were 9 of 13 and 9 of 11. Most of the measurements are loose, and a bare face can be far more reactive than a real one.", "doubts": ["Some of these results are doubtful; see the notes after them."], "with_the_guest_on_the_face_of_the_wire": {"form": "added, 1.7 Å beyond the outermost plane of the face of Mo", "r²SCAN": {"guest_to_neighbours_A": {"Mo": [2.37, 2.37, 2.74, 2.77]}, "largest_move_of_the_host_A": 0.1, "guest_Bader_charge_e": -0.85, "change_in_work_function_eV": 0.16, "segregation_energy_eV": -2.5}, "change_in_work_of_separation_eV_per_guest": {"r²SCAN": -1.91, "PBEsol": -1.55, "RPBE": -1.82}}, "with_the_guest_on_the_face_of_the_other_material": {"form": "added, 1.1 Å beyond the outermost plane of the face of TaN", "r²SCAN": {"guest_to_neighbours_A": {"N": [1.8, 1.8, 1.81], "Ta": [2.43]}, "largest_move_of_the_host_A": 0.29, "guest_Bader_charge_e": 1.94, "change_in_work_function_eV": -0.42}}, "notes_on_the_results": {"doubts": ["Relaxed again without the guest, the host of the form on the Mo ends in another form, 1.39 eV below the clean parted cell in r²SCAN. The guest's energies there count from that host. If it takes that form only once the guest has gone, they're too high by as much.", "Relaxed again without the guest, the host of the form on the TaN ends in another form, 1.39 eV below the clean parted cell in r²SCAN. The guest's energies there count from that host. If it takes that form only once the guest has gone, they're too high by as much.", "So its faces are metastable, and the value of a guest that disturbs them is unsure by up to about 1.5 eV."]}}, "structure": {"about": "The lowest form at the interface, relaxed in r²SCAN, in Å, from the guest outwards. The interface is normal to z.", "cell": [[0.0, 7.718, 0.0], [-13.643, 0.0, 0.0], [0.611, 1.803, 22.695]], "atoms": "P 0.00 0.00 0.00; Mo 0.86 1.25 -2.08; Mo -0.94 2.41 0.12; Mo -1.13 -0.16 2.33; Mo 0.83 -2.47 0.14; Mo -0.95 -1.34 -2.10; Mo 2.68 0.05 0.18; Mo -2.77 -0.18 0.15; Mo 1.76 -1.31 -2.09; Mo -1.87 1.19 -2.12; Mo 1.71 -0.98 2.37; Mo 0.78 1.88 2.44; Mo 1.78 2.66 0.19; Mo -1.90 -2.76 0.15; Mo -0.22 -3.14 2.42; N 0.05 -1.35 3.78; N -0.93 1.45 3.81; Mo -2.21 2.64 2.42; Mo 3.57 1.26 -2.04; Mo -0.05 -0.02 -4.35; Mo -3.68 2.38 0.12; Mo 3.59 -2.56 0.19; N 2.04 0.83 3.83; Mo -0.05 -3.90 -2.09; Mo -3.67 -1.40 -2.08; Mo 3.67 1.35 2.41; Mo -3.19 -2.31 2.43; N -2.86 -0.68 3.81; Mo -4.16 0.48 2.42; Mo 2.67 -0.04 -4.29; Mo 4.49 -1.34 -2.04; Mo -0.94 2.55 -4.33; Mo 0.85 -2.60 -4.33; Mo -2.76 -0.03 -4.33; Mo 2.66 -3.89 -2.06; Mo 2.73 -3.67 2.40; Mo -4.59 1.19 -2.07; Mo 4.53 2.54 0.21; N 2.99 -1.90 3.81; Mo -2.76 -3.96 -2.10; Mo 1.76 2.54 -4.31; N 1.06 3.57 3.81; Ta -1.24 -0.20 5.21; Mo -4.60 -2.76 0.12; Mo -1.85 -2.60 -4.34; Mo 4.64 -1.33 2.42; Mo 5.42 -0.08 0.20; Mo -5.49 -0.17 0.13; N -1.92 -3.47 3.84; Ta 1.68 -0.79 5.22; Ta 0.71 1.97 5.23; N -3.86 2.08 3.85; Ta -0.27 -2.98 5.22; Mo 3.56 -2.62 -4.27; Mo -3.66 2.51 -4.30; Ta -2.22 2.57 5.24; N 4.96 0.35 3.85; N 3.99 3.07 3.85; Ta 3.64 1.43 5.25; Mo -5.14 3.25 2.42; Ta -3.19 -2.37 5.25; Mo 4.48 2.51 -4.26; Ta -4.16 0.39 5.25; Mo 6.31 1.21 -2.05; Mo 0.89 1.24 -6.60; Mo -0.93 -1.29 -6.60; N 0.06 -1.32 6.66; Mo -6.11 -1.73 2.42; Mo -4.57 -2.64 -4.28; N -4.82 -2.87 3.85; Mo -6.39 2.41 0.17; Mo 5.39 -0.07 -4.24; Mo -6.42 -1.37 -2.05; N -0.92 1.44 6.67; Mo 6.35 -2.69 0.19; N -5.78 -0.12 3.85; Mo 1.79 -1.36 -6.58; Mo -5.49 -0.09 -4.27; Mo 5.39 -3.92 -2.04; Mo -1.84 1.29 -6.60; N 2.01 0.88 6.67; Mo 6.57 0.98 2.43; Mo -5.50 -3.96 -2.07; Ta 4.61 -1.30 5.25; Mo 5.60 3.69 2.43; Ta 2.66 4.18 5.24; N -2.86 -0.74 6.69; N 5.93 -2.37 3.85; Mo 3.60 1.14 -6.52; N 2.99 -1.86 6.68; Mo -3.68 -1.29 -6.58; Mo -0.02 -3.88 -6.60; N 1.04 3.64 6.67; N -3.84 2.02 6.70; Mo 4.49 -1.45 -6.45; Ta -5.14 3.15 5.26; Mo 6.32 -2.66 -4.24; Mo -6.40 2.49 -4.26; Mo -2.75 -3.86 -6.58; Mo -4.61 1.25 -6.55; N -1.89 4.21 6.68; Mo 2.71 -3.97 -6.57; Ta -1.24 -0.21 8.11; Ta -6.11 -1.81 5.27; Ta 1.69 -0.76 8.11; N 6.89 2.62 3.85; N 4.94 0.36 6.70; N 3.97 3.10 6.69; Ta 0.71 1.99 8.11; Ta 6.56 0.93 5.27; Ta 5.59 3.67 5.26; Ta -0.26 -2.97 8.10; N -4.82 -2.93 6.71; Ta -2.21 2.55 8.12; Mo 0.06 0.07 -8.85; N -5.79 -0.17 6.72; Ta 3.63 1.46 8.13; Ta -3.19 -2.40 8.13; Mo 6.31 1.16 -6.46; Ta -4.17 0.36 8.15; Mo -2.79 0.11 -8.73; Mo -6.43 -1.38 -6.45; N 5.91 -2.39 6.71; Mo 2.82 -0.24 -8.83; Mo 1.00 -2.63 -8.85; Mo -0.88 2.73 -8.86; Mo 5.39 -4.01 -6.47; Mo -1.84 -2.38 -8.84; Mo -5.51 -3.91 -6.48; Mo 1.94 2.42 -8.85; Ta 4.61 -1.29 8.14; Ta 2.66 4.21 8.12; N 0.07 -1.32 9.53; N -0.91 1.43 9.54; N 2.01 0.89 9.55; Mo -3.65 2.67 -8.70; N 6.88 2.58 6.72; N -2.85 -0.76 9.55; Mo 3.77 -2.91 -8.81; Ta -5.14 3.12 8.16; Mo -4.57 -2.54 -8.69; Mo 4.70 2.16 -8.76; N 2.98 -1.85 9.56; Mo 5.42 -0.39 -8.62; N 1.04 3.64 9.54; Mo -5.56 -0.03 -8.75; Ta -6.11 -1.84 8.17; N 1.35 -0.92 -10.29; N -1.49 -0.43 -10.33; N 0.41 1.81 -10.30; N -3.83 2.01 9.57; Ta 6.56 0.92 8.18; Ta 5.58 3.67 8.16; N -1.88 4.19 9.54; N 4.93 0.38 9.59; N -0.53 -3.19 -10.31; N 3.95 3.13 9.57; N 3.25 1.38 -10.29; N -2.43 2.38 -10.39; Mo -6.30 2.55 -8.69; Ta -1.21 -0.24 10.99; N -4.81 -2.95 9.59; Mo 6.40 -2.77 -8.67; Ta 1.67 -0.76 10.99; N 2.31 -3.64 -10.28; N 4.20 -1.34 -10.28; Ta 0.70 1.97 10.99; N -5.79 -0.19 9.61; N -3.39 -2.57 -10.41; N -4.35 0.20 -10.39; Ta -2.17 2.53 11.01; N 5.90 -2.38 9.60; Ta 3.59 1.49 11.01; Ta -3.14 -2.42 11.01; Ta -4.13 0.35 11.05; Ta -0.25 4.72 10.98; N 6.21 0.84 -10.21; Ta 4.56 -1.25 11.03; N -5.31 2.94 -10.39; Ta 2.63 4.22 11.00; N 6.87 2.57 9.62; N 5.17 -4.08 -10.27; N -6.32 -2.00 -10.33; Ta -5.12 3.11 11.07; Ta -6.10 -1.84 11.09; Ta 5.55 3.71 11.06; Ta 6.54 0.94 11.10"}, "run_times": ["relaxations with the learned potential PET-MAD, which propose the guest's sites, 3 runs (128 to 187 atoms): 111 to 652 s each on 16 vCPUs (AMD EPYC).", "r²SCAN relaxation, 14 runs (128 to 188 atoms): 151 to 2,554 s each on 8 vCPUs (AMD EPYC, AMD EPYC 9755, Intel Xeon).", "r²SCAN single point, with a search for lower electronic states, in the DFT code, 3 runs (128 to 187 atoms): 35 to 198 s each on one H200.", "r²SCAN single point, with a search for lower electronic states, in the DFT code, 8 runs (128 to 188 atoms): 616 to 3,893 s each on 16 vCPUs (AMD EPYC, Intel Xeon).", "PBEsol stresses of the perfect crystal, for its lattice, in the DFT code (1 atoms): 5 s on 16 vCPUs (AMD EPYC).", "PBEsol single point, with a search for lower electronic states, in the DFT code, 3 runs (128 to 187 atoms): 26 to 43 s each on one H200.", "PBEsol single point, with a search for lower electronic states, in the DFT code (128 atoms): 269 s on 16 vCPUs (AMD EPYC).", "RPBE stresses of the perfect crystal, for its lattice, in the DFT code (1 atoms): 4 s on 16 vCPUs (AMD EPYC).", "RPBE single point, with a search for lower electronic states, in the DFT code, 3 runs (128 to 187 atoms): 33 to 50 s each on one H200.", "RPBE single point, with a search for lower electronic states, in the DFT code (128 atoms): 164 s on 16 vCPUs (AMD EPYC).", "PBEsol single point, with a search for lower electronic states, in the DFT code, 6 runs (187 to 188 atoms): 28 to 73 s each on one H100.", "RPBE single point, with a search for lower electronic states, in the DFT code, 6 runs (187 to 188 atoms): 30 to 77 s each on one H100.", "r²SCAN relaxation (187 atoms): 22 s on one H200.", "r²SCAN relaxation, 16 runs (187 to 188 atoms): 18 to 37 s each on one H100.", "r²SCAN single point, with a search for lower electronic states, in the DFT code, 7 runs (187 to 188 atoms): 147 to 231 s each on one H100."]}